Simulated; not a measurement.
{"formula": "Fr2PdP", "space_group": "Amm2", "property": "band gap", "method": {"name": "HSE06, without phonons or spin–orbit coupling", "program": "dft", "known_error": "In our tests HSE06 closed several narrow gaps, of up to 0.3 eV, and an optical one of 0.75 eV. A zero can also be false where the real crystal has a lower symmetry."}, "notes": ["The remaining notes are on the crystal's structure and ground state.", "Nearly all the compounds of Fr from which the hull is built are copies of like elements' compounds, so a missing competing phase is likelier than usual."], "caution": "The crystal's structure or ground state is in some doubt; see the notes after the results.", "values": {"band_gap_eV": 0.0, "sizes_of_the_largest_moments_within_atomic_spheres_μB": {"Pd": 0.24, "P": 0.2}}, "structure": {"cell": {"a": 6.876, "b": 11.159, "c": 7.426}, "sites": [["Fr", "4d", 0, 0.1691, 0], ["Fr", "4e", 0.5, 0.1743, 0.3165], ["Pd", "4c", 0.2909, 0, 0.6596], ["P", "2a", 0, 0, 0.5142], ["P", "2b", 0.5, 0, 0.9019]], "relaxed_in": "r²SCAN+rVV10", "starting_structure": "a guess, made by putting other elements into another crystal's structure, with its cell estimated from like compounds, by learned potentials and a fit to DFT's volumes"}, "ground_state": {"method": "r²SCAN+rVV10", "program": "dft", "energy_above_hull_meV_per_atom": 13, "band_gap_eV": 0.0, "band_gap_with_spin_orbit_eV": 0.0, "magnetic_order": "antiferromagnetic"}, "notes_on_the_results": {"notes": ["The remaining notes are on the crystal's structure and ground state.", "DFT often gives a metal weak moments that the real one lacks, so this one's may not be real."]}, "run_times": {"this_property": ["HSE06 single point with band energies (16 atoms, 8 k-points, bands at 4 k-points, spin-polarised): 58 s on 32 vCPUs (Intel Xeon)."]}}